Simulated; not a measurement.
{"formula": "Li3PaPu2Se6", "space_group": "C2/m", "property": "electric field gradients and quadrupole couplings", "method": {"name": "r²SCAN", "program": "dft", "known_error": "These runs use the DFT code's usual PAW data, as the ground state did."}, "notes": ["The gradients are for atoms at rest. Vzz is the tensor's principal value of largest size. A coupling is the size of eQVzz/h, for the isotope's tabulated quadrupole moment Q (Stone, IAEA, INDC(NDS)-0833, 2021). A site's number counts its element's sites in the structure's order.", "Spin–orbit coupling is left out, which can move the gradients at and beside Pa and Pu. In our tests it moved some heavy elements' by next to nothing, and Bi's in Bi₂Se₃ by over half.", "The gradients are those of the magnetic state, whose order, uneven filling of the orbitals or slight distortion can give a site a gradient or an asymmetry that the structure's symmetry forbids. Where it makes a site's atoms differ, the largest is given. An NQR line leaves out the hyperfine field of that order, which would split it.", "The remaining notes are on the crystal's structure and ground state.", "Few compounds of Pa have been made, so a missing competing phase is likelier than usual.", "A partly filled 5f shell has several states in r²SCAN, and a calculation can end in one that is up to 0.1 eV per atom above the lowest, with another gap and another ranking of the magnetic orders.", "The ground state's moments on protactinium and plutonium are the spins alone, without the orbital moments that spin–orbit coupling brings. The real moments on protactinium and plutonium, and their order, may be quite different, or they may vanish.", "r²SCAN puts the filled 5f levels of protactinium and plutonium too high and the empty ones too low, which can close a gap, and then makes its magnetic order unreliable.", "r²SCAN can give a metal moments that are too large, or that the real one lacks, and can choose the wrong order."], "caution": "Some of these results are doubtful; see the notes after them.", "values": {"sites": {"Li1": {"Vzz_1e21_V_per_m2": 0.03}, "Li2": {"Vzz_1e21_V_per_m2": -0.02}, "Pa": {"Vzz_1e21_V_per_m2": null}, "Pu": {"Vzz_1e21_V_per_m2": null}, "Se1": {"Vzz_1e21_V_per_m2": -1.28, "asymmetry": 0.43}, "Se2": {"Vzz_1e21_V_per_m2": -1.36, "asymmetry": 0.64}}}, "structure": {"cell": {"a": 7.21, "b": 12.587, "c": 6.927, "beta": 110.35}, "sites": [["Li", "2a", 0, 0, 0], ["Li", "4g", 0, 0.3372, 0], ["Pa", "2d", 0, 0.5, 0.5], ["Pu", "4h", 0, 0.1672, 0.5], ["Se", "4i", 0.2574, 0, 0.7534], ["Se", "8j", 0.247, 0.3379, 0.7577]], "relaxed_in": "r²SCAN", "starting_structure": "a calculated one from the Alexandria database"}, "ground_state": {"method": "r²SCAN", "program": "dft", "energy_above_hull_meV_per_atom": 14, "magnetic_order": "ferromagnetic", "kind_of_order_is_decided_in_this_method": false}, "notes_on_the_results": {"notes": ["In 10²¹ V/m², Vzz comes out as +4.13 (asymmetry 0.30) at Pa and +13.9 (asymmetry 0.52) at Pu. That isn't given as a value, since the f shell may be partly filled, and this calculation can't be relied on for which of its orbitals are filled.", "At Se1 and Se2, a coarser mesh of k-points may change the gradient by up to a quarter, or by 0.04 × 10²¹ V/m² where it is small.", "At Li1 the asymmetry comes out as 0.01, with Vzz at 80° to its shortest bond (to Se), and 7Li's coupling and highest NQR line as 0.024 and 0.012 MHz. Only Vzz is given as a value, and it shows only that the gradient is near zero, since in a metal so small a one may be mostly the k-mesh's noise.", "At Li2 the asymmetry comes out as 0.74, with Vzz towards a neighbouring Se, and 7Li's coupling and highest NQR line as 0.02 and 0.011 MHz. Only Vzz is given as a value, and it shows only that the gradient is near zero, since in a metal so small a one may be mostly the k-mesh's noise.", "The remaining notes are on the crystal's structure and ground state.", "The magnetic order is undecided, since the lowest states are too close to rank with confidence."]}, "run_times": {"this_property": ["r²SCAN single point with electric field gradients, 2 runs (12 atoms, 600 k-points, spin-polarised): 2.8 to 4.8 min each on 16 vCPUs (Intel Xeon).", "r²SCAN search for the lowest filling of the orbitals with electric field gradients (12 atoms, 600 k-points, spin-polarised): 10 min on 16 vCPUs (Intel Xeon).", "r²SCAN single point with electric field gradients on a coarser k-mesh as a check, 2 runs (12 atoms, 288 k-points, spin-polarised): 1.9 to 2.7 min each on 16 vCPUs (Intel Xeon).", "r²SCAN search for the lowest filling of the orbitals with electric field gradients on a coarser k-mesh as a check (12 atoms, 288 k-points, spin-polarised): 6.2 min on 16 vCPUs (Intel Xeon).", "Together these used 7.6 vCPU-hours."]}}